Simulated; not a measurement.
{"formula": "AgScSnS3", "space_group": "Pnma", "property": "electric field gradients and quadrupole couplings", "method": {"name": "r²SCAN", "program": "dft", "known_error": "In our tests on 74 crystals, 83 quadrupole couplings of various elements lay typically 10% from the measured ones, and within 25% four times in five, though small ones can be far off."}, "notes": ["The gradients are for atoms at rest. Vzz is the tensor's principal value of largest size. A coupling is the size of eQVzz/h, for the isotope's tabulated quadrupole moment Q (Stone, IAEA, INDC(NDS)-0833, 2021). A site's number counts its element's sites in the structure's order.", "Spin–orbit coupling is left out, which can move the gradients at and beside Sn. In our tests it moved some heavy elements' by next to nothing, and Bi's in Bi₂Se₃ by over half.", "The remaining notes are on the crystal's structure and ground state.", "r²SCAN puts Cu's and Ag's filled d levels too high, so such a compound's gap is typically 0.6 to 1.1 eV too narrow, and can close."], "caution": "Some of these results are doubtful; see the notes after them.", "values": {"sites": {"Ag": {"Vzz_1e21_V_per_m2": -14.8, "asymmetry": 0.12}, "Sc": {"Vzz_1e21_V_per_m2": -2.96, "asymmetry": 0.84, "Vzz_axis": "at 44° to its shortest bond (to S)", "isotope": "45Sc", "quadrupole_coupling_size_MHz": 15.7, "highest_NQR_line_MHz": 3.12}, "Sn": {"Vzz_1e21_V_per_m2": -16.0, "asymmetry": 0.3}, "S1": {"Vzz_1e21_V_per_m2": 6.5, "asymmetry": 0.81, "isotope": "33S", "quadrupole_coupling_size_MHz": 10.9, "highest_NQR_line_MHz": 6.02}, "S2": {"Vzz_1e21_V_per_m2": -8.07, "asymmetry": 0.35, "isotope": "33S", "quadrupole_coupling_size_MHz": 13.5, "highest_NQR_line_MHz": 6.91}, "S3": {"Vzz_1e21_V_per_m2": 4.49, "asymmetry": 0.05, "isotope": "33S", "quadrupole_coupling_size_MHz": 7.54, "highest_NQR_line_MHz": 3.77}}}, "structure": {"cell": {"a": 11.81, "b": 3.71, "c": 12.236}, "sites": [["Ag", "4c", 0.1932, 0.25, 0.1048], ["Sc", "4c", 0.4838, 0.25, 0.8599], ["Sn", "4c", 0.3342, 0.25, 0.4107], ["S", "4c", 0.0131, 0.25, 0.207], ["S", "4c", 0.2643, 0.25, 0.7991], ["S", "4c", 0.3953, 0.25, 0.052]], "relaxed_in": "r²SCAN", "starting_structure": "a calculated one from the Open Quantum Materials Database"}, "ground_state": {"method": "r²SCAN", "program": "dft", "energy_above_hull_meV_per_atom": 70, "magnetic_order": "none"}, "notes_on_the_results": {"notes": ["Where the asymmetry is near 1, Vzz's sign and axis say little."]}, "run_times": {"this_property": ["r²SCAN single point with electric field gradients (24 atoms, 90 k-points): 12 s on 16 vCPUs (Intel Xeon)."]}}